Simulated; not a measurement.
{"formula": "BaCeAuSe3", "space_group": "Cmcm", "property": "Bader charges", "method": {"name": "r²SCAN+rVV10, with Bader's analysis of the density", "program": "our DFT code", "known_error": "In our tests on over 100 crystals, our DFT code's and VASP's mean charges of an element differed by 0.01 e in the median, and by about 0.3 e at most, in perchlorates, where our DFT code's match a calculation with all the electrons."}, "notes": ["Sites are numbered by element in the order of the structure's list, and are given only where an element's atoms differ by 0.05 e or more.", "A Bader charge is not an oxidation state: in a salt it's usually smaller, and in an alloy it also counts how the atoms share the space.", "Our own script averages the atoms' charges, and gives any maximum of the density on a bond between two like atoms of a non-metal or metalloid to those atoms.", "The values leave out spin–orbit coupling.", "The remaining notes are on the crystal's structure and ground state.", "r²SCAN leaves the 4f electron of trivalent Ce at the Fermi level, which can make an insulator a metal. A partly filled 4f shell has several states in r²SCAN, and a calculation can end in one that is up to 0.1 eV per atom above the lowest.", "r²SCAN+rVV10 can choose the wrong magnetic order, or give one to a crystal that really has none."], "caution": "The crystal's structure or ground state is in some doubt; see the notes after the results.", "structure": {"cell": {"a": 4.314, "b": 14.122, "c": 10.953}, "sites": [["Ba", "4c", 0, 0.2495, 0.25], ["Ce", "4a", 0, 0, 0], ["Au", "4c", 0, 0.5342, 0.25], ["Se", "4c", 0, 0.9201, 0.25], ["Se", "8f", 0, 0.3579, 0.5574]], "relaxed_in": "r²SCAN+rVV10", "starting_structure": "a calculated one from the Open Quantum Materials Database"}, "values": {"mean_charges_e": {"Ba": 1.46, "Ce": 1.79, "Au": -0.23, "Se": -1.01}, "charges_of_unlike_sites_e": {"Se1": -0.95, "Se2": -1.04}, "mean_basin_volumes_Å3": {"Ba": 26.9, "Ce": 20.5, "Au": 24.1, "Se": 31.8}}, "ground_state": {"method": "r²SCAN+rVV10", "program": "our DFT code", "energy_above_hull_meV_per_atom": 0, "magnetic_order": "antiferromagnetic", "kind_of_order_is_decided_in_this_method": false}, "notes_on_the_results": {"notes": ["The remaining notes are on the crystal's structure and ground state.", "The magnetic order is undecided, since the states that were compared may fill their orbitals differently.", "Beside the open 4f shell of trivalent Ce, the gap in r²SCAN+rVV10 usually opens at the 4f levels, and one of this size was typically a third of HSE06's in our tests."]}, "run_times": {"this_property": ["Our DFT code, r²SCAN+rVV10 single point with Bader charges (24 atoms, 60 k-points, spin-polarised): 77 s on 16 vCPUs (Intel Xeon)."]}}